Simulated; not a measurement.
{"formula": "BaMn2V2O8", "space_group": "R-3", "property": "dielectric response", "method": {"name": "r²SCAN+U (U = 1.7 eV on Mn and 1 eV on V) finite displacements for the vibrations and the Born charges, by forces and Berry phases, and HSE06 perturbation theory for the electronic permittivity, at 0 K, in its magnetic order", "program": "dft", "known_error": "In our tests of this method on magnetic insulators in which HSE06 gave a value, most of them with a U, the electronic permittivity was typically 5% from the measured one (12 crystals, whose mean errors reached 10%), and the static one typically 7% (15, many measured at room temperature, whose mean errors reached 21%)."}, "notes": ["Perturbation theory here doesn't take r²SCAN with spin, so the electronic permittivity is HSE06's, on the same structure.", "The indices and the reflectance, at normal incidence, hold well below the gap and above the vibrations, and the polarisability is by Clausius and Mossotti's relation. A single permittivity is a mean over directions, and the single index and the reflectance follow from the mean electronic permittivity. The principal indices are listed lowest first, and the birefringence is their spread.", "Tensors have x along a and y in the plane of a and b, and a Born tensor is that of the atom at its site's listed position, with a row for each direction of the field. An element's sites are numbered in the structure's order.", "The listed frequencies are harmonic, at Γ and transverse, with each degenerate set given once. Stability away from Γ wasn't calculated.", "The remaining notes are on the crystal's structure and ground state.", "In our tests on oxides of divalent Mn or Ni, the gap in r²SCAN with a U was mostly too narrow, by up to 1.8 eV.", "r²SCAN+U can choose the wrong magnetic order, or give one to a crystal that really has none."], "caution": "The crystal's structure or ground state is in some doubt; see the notes after the results.", "structure": {"cell": {"a": 5.184, "c": 22.312}, "sites": [["Ba", "3a", 0, 0, 0], ["Mn", "6c", 0, 0, 0.1739], ["V", "6c", 0, 0, 0.4211], ["O", "6c", 0, 0, 0.3468], ["O", "18f", -0.003, 0.3548, 0.7781]], "relaxed_in": "r²SCAN+U (U = 1.7 eV on Mn and 1 eV on V)", "starting_structure": "a calculated one from the Open Quantum Materials Database"}, "values": {"static_permittivity": 12.1, "electronic_permittivity": 4.09, "ionic_permittivity": 8.01, "refractive_index": 2.02, "principal_refractive_indices": [1.973, 2.046, 2.046], "birefringence": 0.073, "reflectance_below_the_gap": 0.114, "electronic_polarisability_Å3_per_formula_unit": 21.0, "static_permittivity_tensor": [[12.6, 0, 0], [0, 12.6, 0], [0, 0, 11.1]], "electronic_permittivity_tensor": [[4.19, 0, 0], [0, 4.19, 0], [0, 0, 3.89]], "born_charges_e": [{"site": "Ba", "mean": 2.81, "tensor": [[2.77, 0.1, 0], [-0.1, 2.77, 0], [0, 0, 2.9]]}, {"site": "Mn", "mean": 2.55, "tensor": [[2.69, -0.03, 0], [0.03, 2.69, 0], [0, 0, 2.28]]}, {"site": "V", "mean": 3.62, "tensor": [[3.65, 0.01, 0], [-0.01, 3.65, 0], [0, 0, 3.55]]}, {"site": "O1", "mean": -1.69, "tensor": [[-0.99, 0.01, 0], [-0.01, -0.99, 0], [0, 0, -3.1]]}, {"site": "O2", "mean": -1.96, "tensor": [[-3.27, -0.16, -0.91], [-0.14, -1.23, 0.05], [-0.62, 0.08, -1.39]]}], "infrared_active_frequencies_cm-1": [79, 100, 158, 219, 225, 348, 367, 370, 389, 724, 770, 903], "permittivity_that_each_adds": [2.02, 1.48, 0.59, 1.89, 0.33, 0.19, 0.0, 0.12, 0.17, 0.96, 0.12, 0.15], "other_optical_frequencies_cm-1": [136, 146, 177, 211, 239, 327, 347, 395, 410, 741, 797, 948], "highest_polar_longitudinal_frequency_cm-1": 969}, "ground_state": {"method": "r²SCAN+U", "program": "dft", "energy_above_hull_meV_per_atom": 12, "magnetic_order": "antiferromagnetic"}, "notes_on_the_results": {"notes": ["Of the 8.01 that the ions add to the mean permittivity, 2.02 comes from the vibration at 79 cm⁻¹ (kinetic energy 70% Ba, 13% Mn and 11% O), 1.89 from that at 219 cm⁻¹ (52% Mn, 34% O and 14% V) and 1.48 from that at 100 cm⁻¹ (70% Ba and 18% O). The polar vibrations' mean frequency, weighted by what each adds and taken over inverse squares, is 121 cm⁻¹.", "The lowest optical vibration's kinetic energy is 70% Ba, 13% Mn and 11% O, and the highest one's 71% O and 29% V.", "The structure's symmetry forbids piezoelectricity.", "For comparison, the crystal was relaxed again and calculated wholly in PBEsol, with a U of 3.9 eV on Mn and 2.4 eV on V. Its volume there is 1.4% smaller. Its gap on the k-mesh is then 2.66 eV. That gives a mean electronic permittivity of 4.59 and a static one of 14.0, with the lowest vibration at 72 cm⁻¹. That relaxation, and any run in PBEsol with phonons or Berry phases, count in this record's times, but not in its values.", "The remaining notes are on the crystal's structure and ground state.", "The crystal lies 12 meV per atom above another structure of this formula, a measured one (COD 2002586) in space group I4_1/acd."]}, "run_times": {"this_property": ["r²SCAN+U finite-difference Γ-point phonons with their ground state (13 atoms, 81 k-points, spin-polarised): 4.6 min on 16 vCPUs (Intel Xeon).", "r²SCAN+U single point with Berry-phase polarisation, 14 runs (13 atoms, 6×6×6 k-mesh, spin-polarised): 23 to 48 s each on 16 vCPUs (Intel Xeon), summing to 7.9 min.", "HSE06 single point (13 atoms, 32 k-points, spin-polarised): 22 s on 16 vCPUs (AMD EPYC).", "HSE06 DFPT permittivity and Born charges with their ground state (13 atoms, 32 k-points, further k-points of its own for the field's response, spin-polarised): 6.9 min on 16 vCPUs (Intel Xeon).", "PBEsol+U single point, 2 runs (13 atoms, spin-polarised): 13 s (49 k-points) and 33 s (196 k-points) on 4 vCPUs (Intel Xeon).", "PBEsol+U relaxation (13 atoms, 49 k-points, spin-polarised, 6 steps): 24 s on 4 vCPUs (Intel Xeon).", "PBEsol+U single point with band energies, 3 runs (13 atoms, 196 k-points, spin-polarised): from 9 s (bands at 54 k-points) to 21 s (bands at 45 k-points) on 16 vCPUs, summing to 46 s.", "PBEsol+U DFPT Γ-point phonons, permittivity and Born charges with their ground state (13 atoms, 81 k-points, further k-points of its own for the field's response, spin-polarised): 66 s on 16 vCPUs (Intel Xeon).", "Together these used 5.9 vCPU-hours."]}}